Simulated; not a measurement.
{"formula": "Mn3RhN", "space_group": "Pm-3m", "property": "magnetic moments under pressure", "method": {"name": "r²SCAN, from cells of slightly less and more volume with the shape and atoms relaxed, at 0 K", "program": "dft", "known_error": "In our tests of r²SCAN on three strongly magnetic metals, the net moment's fall with pressure was within 12% of the measured one in two of them, but three times too small in YFe₂, and in 29 crystals whose d ln m/d ln V was 1 or more, another meta-GGA found no magnetic order in half, and typically differed by a factor of two in the rest."}, "notes": ["r²SCAN can give V, Cr or Mn moments that are too large, or that the real metal lacks, and may then make it far too soft. In one test, on ten metals in which a third or more of the atoms were of those elements and had at least 1 μB, three bulk moduli were 24 to 43% below the measured ones, and the rest within 18%.", "The remaining notes are on the crystal's structure and ground state.", "r²SCAN can give a metal moments that are too large, or that the real one lacks, and can choose the wrong order.", "r²SCAN's large moments on Mn made several metals' volumes over 5% too large in our tests."], "caution": "The crystal's structure or ground state is in some doubt; see the notes after the results.", "structure": {"cell": {"a": 3.927}, "sites": [["Mn", "3c", 0, 0.5, 0.5], ["Rh", "1a", 0, 0, 0], ["N", "1b", 0.5, 0.5, 0.5]], "relaxed_in": "r²SCAN", "starting_structure": "a measured one from the Crystallography Open Database"}, "values": {"log_moment_slope_with_log_volume": 0.77, "hydrostatic_bulk_modulus_GPa": 156}, "ground_state": {"method": "r²SCAN", "program": "dft", "energy_above_hull_meV_per_atom": 0, "magnetic_order": "antiferromagnetic"}, "notes_on_the_results": {"notes": ["With 2% less and more volume (steps of 0.02 in ln V), and the shape and atoms relaxed, in the same magnetic order, the pressure changes by +3.25 and −2.99 GPa, which is a bulk modulus of 156 GPa.", "The integral of the spin density's size, which is 2.26 μB per atom, changes by −1.60% when squeezed and by +1.50% when stretched, so d ln m/d ln V is 0.77.", "The remaining notes are on the crystal's structure and ground state.", "Learned potentials relaxed some other structures of this formula and put them higher, and DFT didn't calculate them, so one may still be lower.", "In its magnetic order, a distortion strains the crystal by up to 1.2% and shifts atoms by up to 0.06 Å, which is averaged out in the structure that is given."]}, "run_times": {"this_property": ["r²SCAN relaxation in a fixed cell, 5 runs (10 atoms, 810 k-points, spin-polarised): from 25 s to 47 s (both of those: 1 step) on 16 vCPUs (AMD EPYC), summing to 2.8 min."]}}